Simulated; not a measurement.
{"formula": "Ba2SrGa2As4", "space_group": "C2/m", "property": "electric field gradients and quadrupole couplings", "method": {"name": "r²SCAN+rVV10", "program": "dft", "known_error": "In our tests on 74 crystals, 83 quadrupole couplings of various elements lay typically 10% from the measured ones, and within 25% four times in five, though small ones can be far off."}, "notes": ["The gradients are for atoms at rest. Vzz is the tensor's principal value of largest size. A coupling is the size of eQVzz/h, for the isotope's tabulated quadrupole moment Q (Stone, IAEA, INDC(NDS)-0833, 2021). A site's number counts its element's sites in the structure's order."], "caution": "The crystal's structure or ground state is in some doubt; see the notes after the results.", "structure": {"cell": {"a": 16.206, "b": 4.212, "c": 7.814, "beta": 110.04}, "sites": [["Ba", "4i", 0.1275, 0, 0.5511], ["Sr", "2a", 0, 0, 0], ["Ga", "4i", 0.3325, 0, 0.0261], ["As", "4i", 0.2122, 0, 0.1787], ["As", "4i", 0.4736, 0, 0.2663]], "relaxed_in": "r²SCAN+rVV10", "starting_structure": "a calculated one from the Alexandria database"}, "values": {"sites": {"Ba": {"Vzz_1e21_V_per_m2": -1.98, "asymmetry": 0.27, "isotope": "137Ba", "quadrupole_coupling_size_MHz": 11.3, "highest_NQR_line_MHz": 5.72}, "Sr": {"Vzz_1e21_V_per_m2": 7.24, "asymmetry": 0.01, "isotope": "87Sr", "quadrupole_coupling_size_MHz": 53.4, "highest_NQR_line_MHz": 8.9}, "Ga": {"Vzz_1e21_V_per_m2": -4.79, "asymmetry": 0.2, "isotope": "69Ga", "quadrupole_coupling_size_MHz": 19.8, "highest_NQR_line_MHz": 9.96}, "As1": {"Vzz_1e21_V_per_m2": 8.41, "asymmetry": 0.71, "Vzz_axis": "along b", "isotope": "75As", "quadrupole_coupling_size_MHz": 63.3, "highest_NQR_line_MHz": 34.2}, "As2": {"Vzz_1e21_V_per_m2": 20.4, "asymmetry": 0.15, "Vzz_axis": "towards a neighbouring Ga", "isotope": "75As", "quadrupole_coupling_size_MHz": 154, "highest_NQR_line_MHz": 77.1}}}, "ground_state": {"method": "r²SCAN+rVV10", "program": "dft", "energy_above_hull_meV_per_atom": 20, "magnetic_order": "none"}, "notes_on_the_results": {"notes": ["By Löwdin's projections, As1's p orbital along the axis of Vzz holds 1.17 electrons, and the two across it 1.31 each on average; As2's p orbital along the axis of Vzz holds 1.09 electrons, and the two across it 1.40 each on average. These counts move charge from anions to cations, so they compare only between sites with like neighbours, and to about 0.03 electron. In our tests such counts followed large changes of a gradient, but not always those of about 10%.", "The remaining notes are on the crystal's structure and ground state.", "In r²SCAN+rVV10, a gap as narrow as this crystal's is often half the real one, or less."]}, "run_times": {"this_property": ["r²SCAN+rVV10 single point with electric field gradients (9 atoms, 160 k-points): 23 s on 4 vCPUs (AMD EPYC).", "r²SCAN+rVV10 single point (9 atoms, 160 k-points): 32 s on 4 vCPUs (AMD EPYC).", "Together these used 3.7 vCPU-minutes."]}}